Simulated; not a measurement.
{"formula": "Ba2MgIn2Sb4", "space_group": "C2/m", "property": "optical response and colour of a metal", "method": {"name": "r²SCAN+rVV10", "program": "dft", "known_error": "In our tests on 21 metals, its reflectance near 633 nm missed the measured one by 4 percentage points in the median, but by 19 to 28 in copper, TiN and AuAl₂, and in an earlier test by 38 in VN."}, "notes": ["The spectrum is that of independent particles, without local fields or spin–orbit coupling. The free electrons' damping isn't calculated, but taken as 0.1 eV. The transitions between bands are smeared by 0.1 eV, and their lifetimes, which would smooth peaks and dips, are left out.", "A reflectance is a flat surface's at normal incidence, and the colour is that of its mirror reflection in daylight. They and ε are means over polarisations. The film is free-standing and has that mean ε, and the sunlight is AM1.5G. The sphere is far smaller than the wavelength, and a value for a range is a mean over photon energy.", "The lowest plasmon is taken as the first energy at which ε₁ rises through zero with an ε₂ under 2, or under 5 if that zero is sharp. The strongest peak of energy loss can lie far higher. Over 8 eV ε₁ often grazes zero, so the plasmon can be many eV wide, and another zero could have counted. Its energy hasn't been tested against measurement."], "structure": {"cell": {"a": 16.853, "b": 5.108, "c": 7.054, "beta": 110.46}, "sites": [["Ba", "4i", 0.1324, 0, 0.6033], ["Mg", "2a", 0, 0, 0], ["In", "4i", 0.3353, 0, 0.0001], ["Sb", "4i", 0.2017, 0, 0.1982], ["Sb", "4i", 0.4922, 0, 0.7367]], "relaxed_in": "r²SCAN+rVV10", "starting_structure": "a calculated one from the Alexandria database"}, "values": {"unscreened_plasma_energy_of_free_electrons_eV": 3.74, "least_unscreened_plasma_energy_over_polarisations_eV": 0.94, "polarisation_of_plasmon_and_onset": "in the direction in which the crystal conducts best", "lowest_plasmon_eV": 11.86, "interband_onset_eV": null, "reflectance_percent": {"450 nm": 45, "550 nm": 44, "633 nm": 38, "650 nm": 37}, "permittivity_at_633_nm": {"ε1": 14, "ε2": 11}, "interband_ε2": {"0.5 eV": 8.1, "0.75 eV": 7.9, "1 eV": 8.4, "1.25 eV": 7.8, "1.5 eV": 6.3, "2 eV": 11, "3 eV": 16, "5 eV": 7.4}, "colour_CIELAB": {"L*": 72, "a*": -3, "b*": -2, "C*": 4}, "sunlight_absorbed_by_an_opaque_piece_percent": 55, "daylight_through_a_10_nm_film_percent": 27, "width_of_hyperbolic_range_eV": 0.76, "absorption_of_a_small_sphere_in_water_um2_per_um3": {"400 to 700 nm": 11, "700 to 1350 nm": 9.1}, "mean_interband_ε2_from_800_to_2500_nm": 7.4}, "ground_state": {"method": "r²SCAN+rVV10", "program": "dft", "energy_above_hull_meV_per_atom": 63, "magnetic_order": "none"}, "notes_on_the_results": {"notes": ["The free electrons' plasma energy is 3.74 eV (4.6 along c, 4.5 along b and 0.9 perpendicular to the bc plane). The plasmon is given for light polarised in the direction in which the crystal conducts best. That polarisation's ε₁ first rises through zero at 1.43 eV, but with an ε₂ of 6.9 that is too damped to count as a plasmon. The lowest zero that is sharp, or has little loss, is the plasmon at 11.86 eV.", "Up to 8 eV, the mean ε₂ of the transitions between bands has a local peak of 17 at 3.4 eV. For light polarised in the direction in which the crystal conducts best, the ε₂ of the transitions between bands is already over 1 at 0.3 eV, the lowest energy that is looked at, so no onset is given. A clear window, in which it stays under 1 just above the plasmon, is looked for only where the plasmon lies under 5 eV.", "At 633 nm, by axis, ε is 6.2 + 7.1i nearly perpendicular to the ab plane, 13 + 8.1i along b and 22 + 16i at 7° from a. Depending on the polarisation, the reflectance runs from 30 to 48%, a contrast of 18 points.", "Between 0.5 and 5 eV, a small sphere of it in water absorbs with its most prominent peak at 1.36 eV, where its cross-section for each volume is 11 μm² per μm³ and ε is −1.2 + 7.1i for the polarisation that absorbs most. By 5 eV that cross-section has risen further, to 69. The sphere's plasmon needs ε₁ near −3.5 and a small ε₂.", "From 0.3 eV, the lowest energy that is looked at, to 1.06 eV the crystal is hyperbolic: ε₁ is negative for one polarisation and positive for another, and in both larger in size than ε₂. The loss matters least at 0.60 eV, where ε is −44 + 13i along b and 26 + 4.9i perpendicular to the bc plane. Its upper end is set by the negative ε₁, and just beyond it ε is −8.3 + 8.4i at 5° from c."]}, "run_times": {"this_property": ["r²SCAN+rVV10 single point with independent-particle optics (9 atoms, 243 k-points, 147 bands, k·p interpolation between the k-points): 51 s on 16 vCPUs (AMD EPYC)."]}}